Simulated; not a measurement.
{"material": "amorphous Al₇₉B₂₁ oxide", "family": "silicate glasses and oxynitrides", "design": {"base": "Al", "second": "B", "second_percent": 21, "third": null, "third_percent": 0, "fourth": null, "fourth_percent": 0, "nitrogen": 0}, "nominal_atomic_percent": {"Al": 31.6, "B": 8.4, "O": 60.0}, "method": "One cell of this glass, which learned potentials quenched from the melt and DFT then relaxed. One cell's values scatter about the glass's. Springs kept the hot anions from pairing. So fast a quench leaves more disorder than a real glass has, and the composition may really crystallise or unmix. VASP then calculated the cells in r²SCAN+rVV10 at one k-point, without spin. A learned potential proposes how the ions follow a strain or a field, and directions in which it slides are pinned. That can leave one cell's modulus a fifth too high. The moduli are Voigt's averages, an upper bound. Neighbours are counted within 1.32 times the cation's usual distance to its three nearest anions, and their means are over the cations. The mean bond length averages each kind of bond's median. The formation energy is from the elements' crystals and molecules, with no correction. The electrons' responses are plain r²SCAN's. The spectrum is of independent electrons on a finer mesh, with the empty bands raised by HSE06's shift. Tauc's line is fitted where α is 30,000 to 200,000 per cm, and no gap is given where it ends well below the cells' lowest transitions. The index is at 633 nm, from ε∞ in a finite field, with that spectrum's dispersion.", "check_against_measurements": {"summary": "Against measurements on dense films and bulk glasses of oxides and oxynitrides, this method's mean error, and its root-mean-square error in a change, were: density 1% low and 5% (45 cases); Young's modulus 18% low and 21% (29 cases); index 1% high and 3% (34 cases); dielectric constant κ 3% low and 37% (76 cases); Tauc gap 13% low and 23% (31 cases, and 1 with no value). Over amorphous materials of all sorts, they were 1% high and 2% for 50 bond lengths, and 1% high and 13% for 53 coordination numbers. No formation energy or thermal conductivity was compared.", "properties": {"density": {"bar": "met", "least_change_taken_as_resolved": "12%"}, "Young's modulus": {"bar": "missed, with an error in a change of 21% (23% among films), against a bar of 11% and 64% for predicting no change", "least_change_taken_as_resolved": "26%"}, "refractive index": {"bar": "missed, with an error in a change of 4.1% among films, against a bar of 3.5% and 19% for predicting no change", "least_change_taken_as_resolved": "7%"}, "dielectric constant κ": {"bar": "missed, with an error in a change of 37% (45% among films), against a bar of 15% and 90% for predicting no change", "least_change_taken_as_resolved": "57%"}, "Tauc gap": {"bar": "missed, with an error in a change of 23%, against a bar of 9% and 39% for predicting no change", "least_change_taken_as_resolved": "26%"}, "mean bond length": {"bar": "missed, with an error in a change of 2.7% among films, against a bar of 2% and 22% for predicting no change", "least_change_taken_as_resolved": "4%"}, "mean coordination number": {"bar": "missed, with an error in a change of 13% (15% among films), against a bar of 10% and 69% for predicting no change", "least_change_taken_as_resolved": "17%"}}}, "atoms_in_the_cell": {"Al": 31, "B": 9, "O": 60}, "density_g_per_cm3": 2.995, "youngs_modulus_gpa": 156.836, "mean_coordination": 4.45, "mean_bond_length_angstrom": 1.762, "formation_energy_ev_per_atom": -3.046, "static_dielectric_constant": 7.053, "refractive_index": 1.646, "tauc_gap_ev": 5.977, "bulk_modulus_gpa": 119.827, "shear_modulus_gpa": 61.175, "electronic_dielectric_constant": 2.672, "hse06_gap_between_levels_at_gamma_ev": 5.882, "failures": [], "structure_from_the_learned_potential": {"cubic_cell_side_angstrom": 10.195, "positions_angstrom": {"Al": [[7.008, 2.008, 3.81], [9.626, 3.701, 6.15], [0.061, 6.706, 4.724], [4.735, 9.462, 6.539], [5.394, 6.681, 3.029], [5.445, 8.193, 0.42], [7.662, 0.353, 9.634], [4.024, 2.102, 2.896], [6.667, 5.478, 0.844], [0.272, 2.189, 8.297], [2.402, 0.299, 7.833], [6.78, 3.859, 6.355], [7.84, 5.717, 4.213], [3.985, 7.273, 7.927], [8.512, 8.011, 0.837], [5.293, 9.416, 3.36], [5.817, 1.167, 1.194], [0.759, 5.662, 1.808], [7.871, 8.817, 4.185], [9.713, 3.657, 3.429], [8.732, 0.498, 2.459], [5.232, 1.805, 8.347], [2.068, 2.653, 5.553], [0.306, 2.512, 0.729], [1.853, 5.045, 6.788], [6.415, 6.673, 6.759], [7.815, 3.514, 9.091], [3.63, 5.691, 0.276], [3.259, 2.86, 9.833], [7.628, 1.073, 6.804], [1.209, 6.68, 9.089]], "B": [[1.454, 0.923, 2.472], [5.187, 4.559, 8.508], [7.869, 8.899, 7.108], [3.119, 0.568, 5.048], [0.602, 9.374, 4.042], [3.706, 4.839, 4.483], [0.135, 9.422, 9.171], [9.324, 5.618, 10.011], [2.965, 4.479, 2.381]], "O": [[9.92, 5.667, 3.309], [6.23, 4.412, 9.549], [8.631, 2.212, 3.158], [3.846, 4.454, 9.092], [0.984, 8.162, 4.501], [7.729, 7.611, 7.418], [9.286, 2.509, 9.6], [8.341, 8.858, 2.295], [5.28, 5.838, 7.857], [6.995, 7.235, 0.331], [2.406, 6.37, 7.777], [0.245, 0.981, 1.736], [7.638, 1.082, 1.069], [2.167, 0.764, 6.08], [6.908, 0.223, 3.609], [6.996, 5.743, 2.689], [0.378, 5.521, 6.008], [1.219, 3.35, 7.129], [8.574, 7.23, 4.765], [5.128, 7.82, 6.634], [4.907, 8.178, 2.098], [0.636, 3.074, 4.674], [4.859, 2.063, 10.177], [9.319, 1.957, 6.864], [6.616, 5.431, 5.552], [2.382, 1.824, 2.131], [0.797, 8.315, 8.897], [4.584, 0.479, 2.32], [5.416, 3.479, 7.508], [4.345, 5.972, 4.328], [4.186, 7.335, 9.683], [6.047, 9.797, 10.138], [3.396, 1.671, 8.293], [4.974, 5.746, 1.422], [0.733, 0.384, 8.569], [8.551, 4.175, 4.749], [8.095, 9.918, 8.014], [6.195, 8.02, 4.113], [2.217, 5.501, 2.791], [6.903, 2.28, 5.557], [5.666, 0.585, 7.106], [1.627, 0.008, 3.491], [8.186, 4.13, 7.416], [10.106, 5.497, 8.934], [4.055, 9.757, 4.898], [5.793, 2.536, 2.647], [9.648, 6.635, 0.767], [7.723, 9.542, 5.892], [9.537, 9.882, 4.031], [8.313, 4.804, 0.182], [3.013, 4.345, 5.607], [1.912, 6.189, 0.407], [3.403, 1.822, 4.573], [1.514, 2.608, 9.676], [3.379, 9.088, 7.672], [3.712, 3.887, 3.396], [9.229, 9.414, 10.044], [3.111, 4.008, 1.126], [7.075, 1.859, 8.655], [0.221, 3.89, 1.763]]}}, "structure_relaxed_by_dft": {"cubic_cell_side_angstrom": 10.164, "positions_angstrom": {"Al": [[7.005, 2.015, 3.792], [9.611, 3.685, 6.147], [0.089, 6.684, 4.747], [4.655, 9.46, 6.434], [5.372, 6.667, 3.023], [5.422, 8.171, 0.418], [7.645, 0.361, 9.607], [4.046, 2.122, 2.919], [6.638, 5.453, 0.847], [0.264, 2.168, 8.282], [2.366, 0.301, 7.744], [6.774, 3.857, 6.32], [7.836, 5.704, 4.197], [3.971, 7.283, 7.885], [8.487, 7.986, 0.844], [5.247, 9.391, 3.359], [5.797, 1.166, 1.17], [0.767, 5.647, 1.81], [7.85, 8.791, 4.173], [9.707, 3.651, 3.435], [8.713, 0.495, 2.462], [5.196, 1.794, 8.27], [2.081, 2.607, 5.564], [0.303, 2.481, 0.747], [1.87, 5.005, 6.794], [6.389, 6.668, 6.723], [7.779, 3.49, 9.067], [3.611, 5.685, 0.258], [3.242, 2.854, 9.786], [7.596, 1.061, 6.777], [1.183, 6.656, 9.041]], "B": [[1.498, 0.963, 2.521], [5.162, 4.553, 8.458], [7.875, 8.86, 7.085], [2.887, 0.467, 4.812], [0.623, 9.365, 4.147], [3.713, 4.832, 4.495], [0.097, 9.383, 9.107], [9.291, 5.564, 10.007], [2.982, 4.485, 2.374]], "O": [[9.914, 5.654, 3.322], [6.2, 4.404, 9.512], [8.632, 2.208, 3.144], [3.813, 4.443, 9.042], [1.021, 8.158, 4.578], [7.728, 7.568, 7.388], [9.244, 2.466, 9.591], [8.344, 8.828, 2.312], [5.252, 5.838, 7.816], [6.972, 7.211, 0.337], [2.4, 6.358, 7.752], [0.296, 0.939, 1.789], [7.621, 1.084, 1.076], [2.061, 0.719, 6.011], [6.898, 0.231, 3.601], [6.974, 5.725, 2.684], [0.39, 5.495, 6.019], [1.214, 3.329, 7.13], [8.576, 7.219, 4.745], [5.133, 7.843, 6.617], [4.873, 8.162, 2.09], [0.655, 3.06, 4.674], [4.825, 2.037, 10.108], [9.286, 1.945, 6.85], [6.604, 5.426, 5.522], [2.41, 1.837, 2.136], [0.676, 8.247, 8.766], [4.577, 0.499, 2.311], [5.402, 3.473, 7.459], [4.322, 5.983, 4.335], [4.169, 7.33, 9.644], [6.036, 9.769, 10.118], [3.364, 1.68, 8.197], [4.948, 5.743, 1.414], [0.727, 0.373, 8.543], [8.538, 4.163, 4.747], [8.081, 9.882, 8.001], [6.185, 8.002, 4.095], [2.23, 5.511, 2.782], [6.896, 2.276, 5.534], [5.641, 0.569, 7.04], [1.714, 0.099, 3.651], [8.163, 4.123, 7.403], [10.081, 5.429, 8.935], [3.955, 9.667, 4.796], [5.798, 2.547, 2.628], [9.608, 6.599, 0.787], [7.745, 9.513, 5.869], [9.551, 9.875, 4.038], [8.275, 4.753, 0.211], [3.02, 4.317, 5.61], [1.898, 6.2, 0.4], [3.364, 1.783, 4.547], [1.506, 2.571, 9.666], [3.332, 9.054, 7.611], [3.733, 3.896, 3.395], [9.205, 9.398, 10.041], [3.108, 4.005, 1.116], [7.038, 1.846, 8.616], [0.239, 3.871, 1.768]]}}, "run_times": ["melt and quench on the learned potential PET-MAD-S 1.6, 6 runs (100 atoms): 6,317 to 7,659 s each on 4 vCPUs (AMD EPYC).", "r²SCAN+rVV10 relaxation in VASP, 6 runs (100 atoms): 171 to 390 s each on 16 vCPUs (AMD EPYC, Intel Xeon).", "r²SCAN response to a field in VASP, 4 runs (100 atoms): 382 to 1,039 s each on 16 vCPUs (AMD EPYC, Intel Xeon).", "r²SCAN+rVV10 force constants in VASP, 4 runs (100 atoms): 320 to 530 s each on 16 vCPUs (AMD EPYC, Intel Xeon).", "r²SCAN+rVV10 elastic constants in VASP, 6 runs (100 atoms): 412 to 777 s each on 16 vCPUs (AMD EPYC, Intel Xeon).", "HSE06 levels in VASP, 4 runs (100 atoms): 84 to 112 s each on 16 vCPUs (AMD EPYC, Intel Xeon).", "r²SCAN optical spectrum in VASP, 4 runs (100 atoms): 263 to 402 s each on 16 vCPUs (AMD EPYC, Intel Xeon)."]}